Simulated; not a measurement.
{"material": "amorphous Hf₄₅Ta₂₆Zr₁₆La₁₃ oxide", "family": "amorphous high-κ oxides", "design": {"base": "Hf", "second": "Ta", "second_percent": 26, "third": "Zr", "third_percent": 16, "fourth": "La", "fourth_percent": 13, "nitrogen": 0}, "nominal_atomic_percent": {"Hf": 14.68, "La": 4.24, "O": 67.37, "Ta": 8.48, "Zr": 5.22}, "method": "One cell of this glass, which learned potentials quenched from the melt and DFT then relaxed. One cell's values scatter about the glass's. Springs kept the hot anions from pairing. So fast a quench leaves more disorder than a real glass has, and the composition may really crystallise or unmix. VASP then calculated the cells in r²SCAN+rVV10 at one k-point, without spin. A cell counts as relaxed if no force is over 0.15 eV/Å. A learned potential proposes how the ions follow a strain or a field, and directions in which it slides are pinned. That can leave one cell's modulus a fifth too high. The moduli are Voigt's averages, an upper bound. Neighbours are counted within 1.32 times the cation's usual distance to its three nearest anions, and their means are over the cations. The mean bond length averages each kind of bond's median. The formation energy is from the elements' crystals and molecules, whose runs had their own cutoff and k-meshes, with no correction. The electrons' responses are plain r²SCAN's. The spectrum is of independent electrons on a finer mesh, with the empty bands raised by HSE06's shift. Tauc's line is fitted where α is 30,000 to 200,000 per cm, and no gap is given where it ends well below the cells' lowest transitions. The index is at 633 nm, from ε∞ in a finite field, with that spectrum's dispersion.", "check_against_measurements": {"summary": "Against measurements on dense films and bulk glasses of oxides and oxynitrides, this method's mean error, and its root-mean-square error in a change, were: density 1% low and 5% (45 cases); Young's modulus 18% low and 21% (29 cases); index 1% high and 3% (34 cases); dielectric constant κ 3% low and 37% (76 cases); Tauc gap 13% low and 23% (31 cases, and 1 with no value). Over amorphous materials of all sorts, they were 1% high and 2% for 50 bond lengths, and 1% high and 13% for 53 coordination numbers. No formation energy or thermal conductivity was compared.", "properties": {"density": {"bar": "met", "least_change_taken_as_resolved": "12%"}, "Young's modulus": {"bar": "missed, with an error in a change of 21% (23% among films), against a bar of 11% and 64% for predicting no change", "least_change_taken_as_resolved": "26%"}, "refractive index": {"bar": "missed, with an error in a change of 4.1% among films, against a bar of 3.5% and 19% for predicting no change", "least_change_taken_as_resolved": "7%"}, "dielectric constant κ": {"bar": "missed, with an error in a change of 37% (45% among films), against a bar of 15% and 90% for predicting no change", "least_change_taken_as_resolved": "57%"}, "Tauc gap": {"bar": "missed, with an error in a change of 23%, against a bar of 9% and 39% for predicting no change", "least_change_taken_as_resolved": "26%"}, "mean bond length": {"bar": "missed, with an error in a change of 2.7% among films, against a bar of 2% and 22% for predicting no change", "least_change_taken_as_resolved": "4%"}, "mean coordination number": {"bar": "missed, with an error in a change of 13% (15% among films), against a bar of 10% and 69% for predicting no change", "least_change_taken_as_resolved": "17%"}}}, "atoms_in_the_cell": {"Hf": 14, "La": 5, "O": 68, "Ta": 9, "Zr": 5}, "density_g_per_cm3": 7.913, "youngs_modulus_gpa": 121.622, "mean_coordination": 6.303, "mean_bond_length_angstrom": 2.145, "formation_energy_ev_per_atom": -3.55, "static_dielectric_constant": 19.861, "refractive_index": 2.098, "tauc_gap_ev": 5.124, "bulk_modulus_gpa": 118.71, "shear_modulus_gpa": 45.749, "electronic_dielectric_constant": 4.26, "hse06_gap_between_levels_at_gamma_ev": 5.115, "failures": [], "structure_from_the_learned_potential": {"cubic_cell_side_angstrom": 11.039, "positions_angstrom": {"Hf": [[4.279, 4.8, 9.251], [4.842, 10.943, 0.506], [8.32, 9.92, 7.662], [2.934, 7.444, 7.982], [4.024, 10.93, 3.643], [1.726, 4.904, 6.396], [9.643, 0.196, 10.406], [8.037, 1.594, 1.585], [9.101, 1.354, 4.576], [1.561, 10.687, 1.084], [4.264, 7.814, 0.378], [0.679, 9.798, 8.252], [4.539, 2.904, 1.482], [10.064, 7.727, 6.091]], "La": [[10.988, 6.37, 10.061], [6.4, 6.76, 6.733], [1.418, 2.497, 3.598], [6.679, 6.39, 2.733], [7.866, 3.783, 9.671]], "O": [[4.934, 3.965, 10.905], [8.615, 6.341, 1.562], [9.957, 0.154, 8.106], [8.246, 8.852, 5.844], [8.464, 3.096, 5.396], [4.275, 0.688, 7.241], [0.571, 10.352, 10.317], [0.024, 6.317, 1.613], [10.647, 8.013, 4.123], [4.097, 0.581, 9.667], [0.249, 4.077, 5.064], [9.478, 2.446, 2.898], [10.734, 1.603, 5.846], [0.665, 9.251, 6.111], [8.04, 8.542, 2.934], [0.507, 3.909, 1.95], [5.431, 10.894, 5.035], [4.543, 7.144, 2.267], [8.598, 6.179, 6.253], [10.143, 4.172, 10.842], [6.371, 10.513, 7.792], [2.97, 3.998, 2.176], [2.344, 2.416, 10.119], [9.092, 5.203, 3.879], [8.315, 1.665, 10.571], [9.756, 3.604, 7.618], [3.379, 0.99, 1.285], [7.654, 0.518, 3.384], [6.011, 1.459, 1.065], [6.43, 7.459, 0.285], [3.21, 9.545, 0.709], [10.796, 1.978, 9.683], [9.622, 8.232, 0.043], [5.296, 10.135, 2.359], [2.76, 9.578, 8.32], [9.283, 0.006, 1.255], [7.924, 3.654, 1.166], [7.308, 8.134, 8.392], [5.837, 2.747, 5.676], [5.781, 8.147, 4.53], [5.2, 9.407, 10.144], [2.459, 6.935, 0.646], [8.607, 6.217, 9.67], [5.673, 3.957, 2.721], [0.018, 6.045, 6.587], [1.457, 0.68, 7.868], [10.403, 10.796, 4.169], [2.818, 6.732, 6.067], [4.097, 6.875, 9.603], [5.117, 5.705, 4.812], [2.218, 6.309, 3.448], [0.572, 9.25, 2.148], [6.001, 5.144, 8.419], [4.045, 3.207, 8.024], [6.892, 2.128, 8.129], [1.865, 0.116, 3.299], [3.981, 1.926, 3.59], [2.903, 9.19, 4.295], [1.152, 7.844, 8.776], [2.815, 3.829, 5.135], [2.517, 5.433, 8.225], [9.94, 8.622, 7.904], [8.253, 9.909, 9.772], [1.653, 4.729, 10.854], [0.735, 1.512, 1.155], [1.445, 3.105, 7.551], [4.709, 8.387, 7.387], [7.877, 0.385, 6.05]], "Ta": [[4.635, 10.038, 8.406], [6.188, 1.26, 6.728], [0.786, 9.635, 4.159], [0.705, 3.053, 11.039], [9.538, 4.579, 5.639], [2.98, 1.769, 8.478], [1.832, 5.581, 1.767], [10.872, 2.055, 7.649], [7.888, 7.862, 10.18]], "Zr": [[4.697, 3.739, 4.474], [9.786, 7.994, 2.074], [3.795, 7.329, 4.263], [7.048, 9.74, 4.294], [9.531, 4.538, 1.966]]}}, "structure_relaxed_by_dft": {"cubic_cell_side_angstrom": 11.013, "positions_angstrom": {"Hf": [[4.24, 4.781, 9.237], [4.848, 10.913, 0.497], [8.301, 9.896, 7.644], [2.919, 7.419, 7.968], [4.012, 10.905, 3.624], [1.716, 4.902, 6.365], [9.629, 0.194, 10.383], [8.037, 1.594, 1.597], [9.089, 1.349, 4.574], [1.568, 10.661, 1.077], [4.253, 7.79, 0.392], [0.681, 9.774, 8.224], [4.535, 2.888, 1.476], [10.028, 7.71, 6.075]], "La": [[10.959, 6.348, 10.023], [6.384, 6.746, 6.708], [1.394, 2.477, 3.594], [6.665, 6.339, 2.729], [7.765, 3.795, 9.705]], "O": [[4.976, 3.939, 10.861], [8.594, 6.344, 1.537], [9.933, 0.173, 8.078], [8.232, 8.828, 5.821], [8.435, 3.08, 5.39], [4.26, 0.685, 7.23], [0.584, 10.341, 10.288], [0.011, 6.303, 1.619], [10.618, 7.983, 4.108], [4.075, 0.568, 9.649], [0.245, 4.113, 5.013], [9.492, 2.441, 2.895], [10.752, 1.633, 5.789], [0.669, 9.222, 6.1], [8.02, 8.539, 2.919], [0.518, 3.914, 1.943], [5.412, 10.884, 5.022], [4.517, 7.1, 2.277], [8.577, 6.165, 6.256], [10.105, 4.143, 10.823], [6.35, 10.464, 7.748], [2.973, 3.993, 2.134], [2.376, 2.441, 10.106], [9.009, 5.187, 3.869], [8.335, 1.679, 10.567], [9.742, 3.597, 7.579], [3.388, 0.976, 1.297], [7.627, 0.542, 3.375], [6.015, 1.448, 1.057], [6.397, 7.406, 0.287], [3.215, 9.527, 0.709], [10.813, 1.966, 9.65], [9.608, 8.226, 0.018], [5.302, 10.095, 2.36], [2.746, 9.55, 8.274], [9.271, 10.991, 1.262], [7.883, 3.662, 1.195], [7.298, 8.114, 8.37], [5.838, 2.73, 5.654], [5.761, 8.126, 4.528], [5.204, 9.375, 10.124], [2.435, 6.952, 0.661], [8.579, 6.187, 9.644], [5.655, 3.955, 2.72], [0.01, 6.03, 6.586], [1.463, 0.681, 7.828], [10.373, 10.757, 4.165], [2.793, 6.716, 6.052], [4.056, 6.843, 9.608], [5.102, 5.689, 4.826], [2.194, 6.286, 3.47], [0.584, 9.223, 2.134], [5.954, 5.155, 8.403], [4.041, 3.213, 7.967], [6.862, 2.115, 8.137], [1.858, 0.114, 3.293], [3.981, 1.925, 3.572], [2.898, 9.174, 4.297], [1.143, 7.834, 8.768], [2.797, 3.801, 5.12], [2.493, 5.417, 8.202], [9.919, 8.604, 7.888], [8.225, 9.895, 9.745], [1.647, 4.742, 10.817], [0.749, 1.514, 1.16], [1.454, 3.099, 7.529], [4.695, 8.343, 7.389], [7.874, 0.388, 6.039]], "Ta": [[4.618, 10.009, 8.388], [6.175, 1.247, 6.714], [0.793, 9.595, 4.148], [0.712, 3.053, 0.001], [9.514, 4.569, 5.637], [2.975, 1.778, 8.446], [1.827, 5.582, 1.773], [10.851, 2.042, 7.62], [7.863, 7.837, 10.16]], "Zr": [[4.682, 3.721, 4.473], [9.76, 8.003, 2.06], [3.787, 7.309, 4.265], [7.022, 9.718, 4.266], [9.513, 4.541, 1.97]]}}, "run_times": ["melt and quench on the learned potential PET-MAD-S 1.6 (with VASP's single points, to correct its pressure), 6 runs (98 to 101 atoms): 5,444 to 9,568 s each on 4 vCPUs (AMD EPYC, Intel Xeon).", "r²SCAN+rVV10 relaxation in VASP, 6 runs (98 to 101 atoms): 334 to 1,032 s each on 16 vCPUs (AMD EPYC, Intel Xeon).", "r²SCAN response to a field in VASP, 4 runs (98 to 101 atoms): 1,382 to 3,713 s each on 16 vCPUs (AMD EPYC, Intel Xeon).", "r²SCAN+rVV10 force constants in VASP, 4 runs (98 to 101 atoms): 537 to 1,806 s each on 16 vCPUs (AMD EPYC).", "r²SCAN+rVV10 elastic constants in VASP, 6 runs (98 to 101 atoms): 1,475 to 2,537 s each on 16 vCPUs (AMD EPYC, Intel Xeon).", "HSE06 levels in VASP, 4 runs (98 to 101 atoms): 451 to 517 s each on 16 vCPUs (AMD EPYC).", "r²SCAN optical spectrum in VASP, 4 runs (98 to 101 atoms): 1,005 to 1,552 s each on 16 vCPUs (AMD EPYC, Intel Xeon)."]}